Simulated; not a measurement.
{"formula": "Nb3Co8Al", "space_group": "R3m", "property": "relaxed structure and formation energy", "method": {"name": "r²SCAN", "program": "dft", "known_error": "On magnetic metals in our tests, it missed measured formation enthalpies by 0.08 eV per atom and volumes by 2% on average. Its competing phases and elements may have used any of our builds. Put on one zero, their energies agreed within 0.13 meV per atom in nine of ten, but about one magnetic run in fifty ended in another state."}, "notes": ["A learned potential took the relaxation's first steps, and DFT finished it. No distortion of lower symmetry was looked for, except any that an order of spins or orbitals brings, so the crystal may be unstable against one.", "The hull is built from a list of measured and predicted phases of these elements, in the same method. Most of those were relaxed by a learned potential and then loosely by DFT, which in a few left the potential's cell as it was.", "In our tests the cohesive energies of 22 transition metals missed by 0.4 eV per atom on average, and a compound carries its elements' errors in proportion.", "The states at the Fermi level are averaged over about 0.1 eV.", "A label such as Nb1 counts that element's sites, in the structure's order.", "The formation energy is relative to bcc Nb, ferromagnetic fcc Co (lower in r²SCAN than its usual form) and fcc Al.", "The relaxed crystal is itself among the listed phases, one from the Materials Project.", "r²SCAN puts the magnetic metals Cr, Fe and Co too low in energy beside many of their compounds, so one that has been made can seem unstable, most of all where that element is among its competing phases. In our tests, the formation energies of CoSb, Co₂P, Zr₂Co, HfCo₂, FeGe, FeSi and Cr₃Si lay about 0.1 to 0.2 eV per atom above measured ones, but those of Pt's alloys with Cr or Fe (CrPt₃, FePt, FePt₃ and Fe₃Pt) lay about as far below.", "r²SCAN can give a metal moments that are too large, or that the real one lacks, and can choose the wrong order."], "values": {"formation_energy_eV_per_atom": -0.112, "energy_above_hull_meV_per_atom": 83, "cohesive_energy_eV_per_atom": 5.17, "band_gap_eV": 0.0, "states_at_fermi_level_per_eV_per_atom": 1.0, "unenhanced_sommerfeld_coefficient_mJ_per_K2_per_mol_of_atoms": 2.35, "density_g_per_cm3": 8.43, "volume_Å3_per_atom": 12.76, "magnetic_order": "ferromagnetic", "kind_of_order_is_decided_in_this_method": true, "net_moment_μB_per_formula_unit": 13.01, "dimensions_of_bonding": 3, "is_polar": true, "nearest_neighbours_Å": {"Co–Co": 2.36, "Co–Al": 2.76, "Nb–Co": 2.77}, "neighbours": {"Nb1": "12 Co (6 at 2.77, 3 at 2.78 and 3 at 2.80 Å), 1 Nb at 2.88 Å and 3 Al at 2.93 Å", "Nb2": "12 Co (3 at 2.80, 6 at 2.81 and 3 at 2.83 Å) and 4 Nb (1 at 2.88 and 3 at 2.92 Å)", "Nb3": "12 Co (3 at 2.79, 3 at 2.81 and 6 at 2.82 Å), 3 Nb at 2.92 Å and 1 Al at 2.93 Å", "Co1": "6 Co (3 at 2.36 and 3 at 2.37 Å), 3 Al at 2.80 Å and 3 Nb at 2.80 Å [icosahedron]", "Co2": "6 Co (3 at 2.39 and 3 at 2.41 Å) and 6 Nb (3 at 2.79 and 3 at 2.80 Å) [icosahedron]", "Co3": "6 Co at 2.36 to 2.41 Å, 1 Al at 2.76 Å and 5 Nb (2 at 2.77 and 3 at 2.81 Å) [icosahedron]", "Co4": "6 Co (3 at 2.37, 1 at 2.39 and 2 at 2.40 Å), 2 Al at 2.78 Å and 4 Nb (1 at 2.78, 2 at 2.82 and 1 at 2.83 Å) [icosahedron]", "Al": "12 Co (3 at 2.76, 6 at 2.78 and 3 at 2.80 Å) and 4 Nb at 2.93 Å"}, "lowest_mixture_of_other_formulas": [{"formula": "NbCo", "space_group": "Pm-3m", "share_of_atoms": 0.333, "formation_energy_eV_per_atom": -0.127, "structure_is_from": "the Materials Project"}, {"formula": "Co2NbAl", "space_group": "Fm-3m", "share_of_atoms": 0.333, "formation_energy_eV_per_atom": -0.458, "structure_is_from": "the Materials Project"}, {"formula": "Co", "share_of_atoms": 0.333}], "energy_above_that_mixture_meV_per_atom": 83}, "structure": {"cell": {"a": 4.772, "c": 23.302}, "sites": [["Nb", "3a", 0, 0, 0], ["Nb", "3a", 0, 0, 0.1236], ["Nb", "3a", 0, 0, 0.4984], ["Co", "3a", 0, 0, 0.3116], ["Co", "3a", 0, 0, 0.8119], ["Co", "9b", 0.1677, 0.8323, 0.3936], ["Co", "9b", 0.1655, 0.8345, 0.8959], ["Al", "3a", 0, 0, 0.6241]], "relaxed_in": "r²SCAN", "before_relaxation": {"source": "a calculated one from the Materials Project", "space_group": "R3m", "cell": {"a": 4.743, "c": 23.208}, "sites": [["Nb", "3a", 0, 0, 0], ["Nb", "3a", 0, 0, 0.1251], ["Nb", "3a", 0, 0, 0.5057], ["Co", "3a", 0, 0, 0.3139], ["Co", "3a", 0, 0, 0.8146], ["Co", "9b", 0.1678, 0.8322, 0.3983], ["Co", "9b", 0.1678, 0.8322, 0.8981], ["Al", "3a", 0, 0, 0.6283]]}}, "notes_on_the_results": {"notes": ["Another structure of this formula, one built by analogy with a form of Nb₃Mn₈Al, in space group P3m1, lies 3 meV per atom below the crystal, which counts as a tie, and has nearly the same volume."]}, "run_times": {"relaxation_and_ground_state": ["The learned potential PET-OMat, first guess at the structure, which DFT may not use (12 atoms): 8 s on 4 vCPUs (AMD EPYC).", "r²SCAN single point, 11 runs (12 atoms): from 15 s (64 k-points, spin-polarised) to 85 s (256 k-points, spin-polarised, light settings) on 4 vCPUs (Intel Xeon), summing to 7.6 min.", "r²SCAN single point, 16 runs (spin-polarised): from 18 s (24 atoms, 128 k-points, light settings) to 2.0 min (12 atoms, 256 k-points, light settings) on 16 vCPUs (Intel Xeon), summing to 13 min.", "r²SCAN relaxation, 5 runs (spin-polarised): from 21 s (12 atoms, 256 k-points, 6 steps) to 75 s (24 atoms, 128 k-points, 9 steps) on 16 vCPUs (Intel Xeon), summing to 4.2 min.", "r²SCAN single point with band energies (12 atoms, 784 k-points, bands at 154 k-points, spin-polarised): 55 s on 16 vCPUs (Intel Xeon).", "Together these used 5.4 vCPU-hours."]}}